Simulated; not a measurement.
{"series": "SH, at the dangling bond that H114 leaves in a stack of HfO₂/SiO₂ on Si(001), and in stacks of the same bonding, by the channel's share of Ge", "what_changes": "the channel's share of Ge", "about": "These values are gathered from the members' own records, and the series may have further members that aren't given here. A pair of members is compared in the methods that have both. The methods disagree on it if two put it in opposite orders, each by more than any stated margin, and it's otherwise too close to tell if one is within that margin. Signs are counted likewise. A percentage is null where the mean size is within the margin. Agreement between methods doesn't show that they're right.", "quantities": [{"quantity": "the binding energy against the free atoms or radicals, in eV, with the Fermi level at mid-gap in the material that each member names", "methods_and_checks": [{"for": ["0%: a dangling bond on Si, backed by two Si and one O, with Si"], "about": "Plane-wave PAW DFT, with waves that fade out about a cutoff of 510 eV and end at 561, the one k-point (¼, ¼, ¼) and 0.01 eV of Gaussian smearing. The meta-GGA r²SCAN and the screened hybrid HSE06 each relaxed all the atoms, at a fixed lattice. The learned potential PET-MAD proposed the forms. Each defect is in its lowest held charge, and a group such as OH is whole unless a note says otherwise. A layer's band edges are calculated apart, in the same functional on a k-mesh, and lined up by the potential at its inner atoms. They are the bulk material's, and lack a thin layer's confinement, though a monolayer's are those of the lone sheet. A crystal's have r²SCAN's shift from spin–orbit coupling, which nothing else has, and a glass's lie in the tails of its bands. Against 10 measured activation energies of H₂'s reaction with dangling bonds and of the H's loss, with zero-point terms, HSE06 was 0.35 eV off on average (16% of their size). That missed our marks, but beat predicting no change between like cases. The others' mean misses were: HISS 0.36 eV (17%), r²SCAN 0.39 eV (18%). At the Si and Ge of a channel, its barriers counted from H₂ in the gas were on average 0.33 eV too low (21%), and its energies to free an H atom 0.48 eV too high (18%). Some of the measured barriers count from H₂ dissolved in the oxide, which could move that first error by 0.1 eV (6%) either way. Those are all in Si, SiGe, SiC or SiO₂, and no other material's, passivant's or step's energy was checked. r²SCAN's anharmonic X–H stretches were on average 2.6% from 12 measured ones, some of them on free surfaces. That failed our check, as it did no better between like cases than predicting no change. Against 10 measured levels of dangling bonds at Si and SiC under SiO₂, HSE06 was 0.58 eV off on average (28% of the gap). That failed our check, as it did no better between like cases than predicting no change. On Si its +1/0 levels were on average 0.31 eV too low (28%), and its 0/−1 levels 0.13 eV too high (12%). On SiC those of a C adatom over a second-layer C, which may not be the measured centre, were 2.01 eV too high (62%). Against 46 measured levels of main-group defects in bulk crystals, placed in the middle of such stacks' channels, HSE06 gave a value for 43, and was 0.13 eV off on average (7% of the gap). That missed our marks, but beat predicting no change between like cases. Against 24 measured levels of transition metals placed likewise, HSE06 was 0.18 eV off on average (13% of the gap). That passed our check. Against 9 measured levels in insulators, which are less surely assigned, HSE06 gave a value for 7, and was 0.54 eV off on average (8% of the insulator's calculated gap), mostly too low. That missed our marks, but beat predicting no change between like cases. Against 36 measured valence offsets at insulators, HSE06 was 0.73 eV off on average (36% of their size), mostly too low. That missed our marks, but beat predicting no change between like cases. HSE06's isotropic hyperfine couplings were a median of 22% from 9 measured ones. That missed our marks, but beat predicting no change between like cases. For HfO₂/SiO₂ on Si(001), the HSE06 barrier for holes from Si into amorphous SiO₂, as a mean over its interfaces, is 0.61 eV (14%) under the median of 4 laboratories' measurements. For HfO₂/SiO₂ on Si(001), the HSE06 barrier for holes from amorphous HfO₂ into amorphous SiO₂, as a mean over its interfaces, is 0.54 eV (53%) under the median of 2 laboratories' measurements. For HfO₂/SiO₂ on Si(001), the HSE06 barrier for electrons from the valence edge of Si into amorphous SiO₂, as a mean over its interfaces, is 0.63 eV (15%) under the median of 2 laboratories' measurements. "}, {"for": ["25%: a dangling bond on Si, backed by two Ge and one O, with Si₀.₇₅Ge₀.₂₅"], "about": "Plane-wave PAW DFT, with waves that fade out about a cutoff of 510 eV and end at 561, the one k-point (¼, ¼, ¼) and 0.01 eV of Gaussian smearing. The meta-GGA r²SCAN and the screened hybrid HSE06 each relaxed all the atoms, at a fixed lattice. The learned potential PET-MAD proposed the forms. Each defect is in its lowest held charge, and a group such as OH is whole unless a note says otherwise. A layer's band edges are calculated apart, in the same functional on a k-mesh, and lined up by the potential at its inner atoms. They are the bulk material's, and lack a thin layer's confinement, though a monolayer's are those of the lone sheet. A crystal's have r²SCAN's shift from spin–orbit coupling, which nothing else has, and a glass's lie in the tails of its bands. Against 10 measured activation energies of H₂'s reaction with dangling bonds and of the H's loss, with zero-point terms, HSE06 was 0.35 eV off on average (16% of their size). That missed our marks, but beat predicting no change between like cases. The others' mean misses were: HISS 0.36 eV (17%), r²SCAN 0.39 eV (18%). At the Si and Ge of a channel, its barriers counted from H₂ in the gas were on average 0.33 eV too low (21%), and its energies to free an H atom 0.48 eV too high (18%). Some of the measured barriers count from H₂ dissolved in the oxide, which could move that first error by 0.1 eV (6%) either way. Those are all in Si, SiGe, SiC or SiO₂, and no other material's, passivant's or step's energy was checked. r²SCAN's anharmonic X–H stretches were on average 2.6% from 12 measured ones, some of them on free surfaces. That failed our check, as it did no better between like cases than predicting no change. Against 10 measured levels of dangling bonds at Si and SiC under SiO₂, HSE06 was 0.58 eV off on average (28% of the gap). That failed our check, as it did no better between like cases than predicting no change. On Si its +1/0 levels were on average 0.31 eV too low (28%), and its 0/−1 levels 0.13 eV too high (12%). On SiC those of a C adatom over a second-layer C, which may not be the measured centre, were 2.01 eV too high (62%). Against 46 measured levels of main-group defects in bulk crystals, placed in the middle of such stacks' channels, HSE06 gave a value for 43, and was 0.13 eV off on average (7% of the gap). That missed our marks, but beat predicting no change between like cases. Against 24 measured levels of transition metals placed likewise, HSE06 was 0.18 eV off on average (13% of the gap). That passed our check. Against 9 measured levels in insulators, which are less surely assigned, HSE06 gave a value for 7, and was 0.54 eV off on average (8% of the insulator's calculated gap), mostly too low. That missed our marks, but beat predicting no change between like cases. Against 36 measured valence offsets at insulators, HSE06 was 0.73 eV off on average (36% of their size), mostly too low. That missed our marks, but beat predicting no change between like cases. HSE06's isotropic hyperfine couplings were a median of 22% from 9 measured ones. That missed our marks, but beat predicting no change between like cases. For HfO₂/SiO₂ on Si₀.₇₅Ge₀.₂₅(001), the HSE06 barrier for holes from amorphous HfO₂ into amorphous SiO₂, as a mean over its interfaces, is 0.54 eV (53%) under the median of 2 laboratories' measurements. "}], "members": [{"member": "0%: a dangling bond on Si, backed by two Si and one O, with Si", "note": "The stack was built round an H atom at this site, so a larger passivant may have less room than one that was there as the insulator grew.", "HSE06": 3.43, "HISS": 3.49, "r²SCAN": 3.56}, {"member": "25%: a dangling bond on Si, backed by two Ge and one O, with Si₀.₇₅Ge₀.₂₅", "note": "The stack was built round an H atom at this site, so a larger passivant may have less room than one that was there as the insulator grew.", "HSE06": 3.46, "HISS": 3.52, "r²SCAN": 3.6}], "agreement": {"margin": 0.05, "all methods": {"on_each_member's_sign": {"agree": 2, "disagree": 0}, "on_each_pair's_order": {"agree": 0, "disagree": 0, "too_close_to_tell": 1}}, "HISS against HSE06": {"on_each_member's_sign": {"agree": 2, "disagree": 0}, "on_each_pair's_order": {"agree": 0, "disagree": 0, "too_close_to_tell": 1}, "mean_difference": 0.06, "mean_absolute_difference_as_percent_of_the_mean_size": 1.7, "mean_absolute_difference_in_changes_between_members_as_percent_of_their_mean_size": null}, "r²SCAN against HSE06": {"on_each_member's_sign": {"agree": 2, "disagree": 0}, "on_each_pair's_order": {"agree": 0, "disagree": 0, "too_close_to_tell": 1}, "mean_difference": 0.135, "mean_absolute_difference_as_percent_of_the_mean_size": 3.9, "mean_absolute_difference_in_changes_between_members_as_percent_of_their_mean_size": null}}}, {"quantity": "the energy that passivation takes up, in eV, with atoms exchanged with their elements and the Fermi level at mid-gap in the material that each member names", "methods_and_checks": [{"for": ["0%: a dangling bond on Si, backed by two Si and one O, with Si"], "about": "Plane-wave PAW DFT, with waves that fade out about a cutoff of 510 eV and end at 561, the one k-point (¼, ¼, ¼) and 0.01 eV of Gaussian smearing. The meta-GGA r²SCAN and the screened hybrid HSE06 each relaxed all the atoms, at a fixed lattice. The learned potential PET-MAD proposed the forms. Each defect is in its lowest held charge, and a group such as OH is whole unless a note says otherwise. A layer's band edges are calculated apart, in the same functional on a k-mesh, and lined up by the potential at its inner atoms. They are the bulk material's, and lack a thin layer's confinement, though a monolayer's are those of the lone sheet. A crystal's have r²SCAN's shift from spin–orbit coupling, which nothing else has, and a glass's lie in the tails of its bands. Against 10 measured activation energies of H₂'s reaction with dangling bonds and of the H's loss, with zero-point terms, HSE06 was 0.35 eV off on average (16% of their size). That missed our marks, but beat predicting no change between like cases. The others' mean misses were: HISS 0.36 eV (17%), r²SCAN 0.39 eV (18%). At the Si and Ge of a channel, its barriers counted from H₂ in the gas were on average 0.33 eV too low (21%), and its energies to free an H atom 0.48 eV too high (18%). Some of the measured barriers count from H₂ dissolved in the oxide, which could move that first error by 0.1 eV (6%) either way. Those are all in Si, SiGe, SiC or SiO₂, and no other material's, passivant's or step's energy was checked. r²SCAN's anharmonic X–H stretches were on average 2.6% from 12 measured ones, some of them on free surfaces. That failed our check, as it did no better between like cases than predicting no change. Against 10 measured levels of dangling bonds at Si and SiC under SiO₂, HSE06 was 0.58 eV off on average (28% of the gap). That failed our check, as it did no better between like cases than predicting no change. On Si its +1/0 levels were on average 0.31 eV too low (28%), and its 0/−1 levels 0.13 eV too high (12%). On SiC those of a C adatom over a second-layer C, which may not be the measured centre, were 2.01 eV too high (62%). Against 46 measured levels of main-group defects in bulk crystals, placed in the middle of such stacks' channels, HSE06 gave a value for 43, and was 0.13 eV off on average (7% of the gap). That missed our marks, but beat predicting no change between like cases. Against 24 measured levels of transition metals placed likewise, HSE06 was 0.18 eV off on average (13% of the gap). That passed our check. Against 9 measured levels in insulators, which are less surely assigned, HSE06 gave a value for 7, and was 0.54 eV off on average (8% of the insulator's calculated gap), mostly too low. That missed our marks, but beat predicting no change between like cases. Against 36 measured valence offsets at insulators, HSE06 was 0.73 eV off on average (36% of their size), mostly too low. That missed our marks, but beat predicting no change between like cases. HSE06's isotropic hyperfine couplings were a median of 22% from 9 measured ones. That missed our marks, but beat predicting no change between like cases. For HfO₂/SiO₂ on Si(001), the HSE06 barrier for holes from Si into amorphous SiO₂, as a mean over its interfaces, is 0.61 eV (14%) under the median of 4 laboratories' measurements. For HfO₂/SiO₂ on Si(001), the HSE06 barrier for holes from amorphous HfO₂ into amorphous SiO₂, as a mean over its interfaces, is 0.54 eV (53%) under the median of 2 laboratories' measurements. For HfO₂/SiO₂ on Si(001), the HSE06 barrier for electrons from the valence edge of Si into amorphous SiO₂, as a mean over its interfaces, is 0.63 eV (15%) under the median of 2 laboratories' measurements. "}, {"for": ["25%: a dangling bond on Si, backed by two Ge and one O, with Si₀.₇₅Ge₀.₂₅"], "about": "Plane-wave PAW DFT, with waves that fade out about a cutoff of 510 eV and end at 561, the one k-point (¼, ¼, ¼) and 0.01 eV of Gaussian smearing. The meta-GGA r²SCAN and the screened hybrid HSE06 each relaxed all the atoms, at a fixed lattice. The learned potential PET-MAD proposed the forms. Each defect is in its lowest held charge, and a group such as OH is whole unless a note says otherwise. A layer's band edges are calculated apart, in the same functional on a k-mesh, and lined up by the potential at its inner atoms. They are the bulk material's, and lack a thin layer's confinement, though a monolayer's are those of the lone sheet. A crystal's have r²SCAN's shift from spin–orbit coupling, which nothing else has, and a glass's lie in the tails of its bands. Against 10 measured activation energies of H₂'s reaction with dangling bonds and of the H's loss, with zero-point terms, HSE06 was 0.35 eV off on average (16% of their size). That missed our marks, but beat predicting no change between like cases. The others' mean misses were: HISS 0.36 eV (17%), r²SCAN 0.39 eV (18%). At the Si and Ge of a channel, its barriers counted from H₂ in the gas were on average 0.33 eV too low (21%), and its energies to free an H atom 0.48 eV too high (18%). Some of the measured barriers count from H₂ dissolved in the oxide, which could move that first error by 0.1 eV (6%) either way. Those are all in Si, SiGe, SiC or SiO₂, and no other material's, passivant's or step's energy was checked. r²SCAN's anharmonic X–H stretches were on average 2.6% from 12 measured ones, some of them on free surfaces. That failed our check, as it did no better between like cases than predicting no change. Against 10 measured levels of dangling bonds at Si and SiC under SiO₂, HSE06 was 0.58 eV off on average (28% of the gap). That failed our check, as it did no better between like cases than predicting no change. On Si its +1/0 levels were on average 0.31 eV too low (28%), and its 0/−1 levels 0.13 eV too high (12%). On SiC those of a C adatom over a second-layer C, which may not be the measured centre, were 2.01 eV too high (62%). Against 46 measured levels of main-group defects in bulk crystals, placed in the middle of such stacks' channels, HSE06 gave a value for 43, and was 0.13 eV off on average (7% of the gap). That missed our marks, but beat predicting no change between like cases. Against 24 measured levels of transition metals placed likewise, HSE06 was 0.18 eV off on average (13% of the gap). That passed our check. Against 9 measured levels in insulators, which are less surely assigned, HSE06 gave a value for 7, and was 0.54 eV off on average (8% of the insulator's calculated gap), mostly too low. That missed our marks, but beat predicting no change between like cases. Against 36 measured valence offsets at insulators, HSE06 was 0.73 eV off on average (36% of their size), mostly too low. That missed our marks, but beat predicting no change between like cases. HSE06's isotropic hyperfine couplings were a median of 22% from 9 measured ones. That missed our marks, but beat predicting no change between like cases. For HfO₂/SiO₂ on Si₀.₇₅Ge₀.₂₅(001), the HSE06 barrier for holes from amorphous HfO₂ into amorphous SiO₂, as a mean over its interfaces, is 0.54 eV (53%) under the median of 2 laboratories' measurements. "}], "members": [{"member": "0%: a dangling bond on Si, backed by two Si and one O, with Si", "note": "The stack was built round an H atom at this site, so a larger passivant may have less room than one that was there as the insulator grew.", "HSE06": -2.08, "HISS": -2.25, "r²SCAN": -2.12}, {"member": "25%: a dangling bond on Si, backed by two Ge and one O, with Si₀.₇₅Ge₀.₂₅", "note": "The stack was built round an H atom at this site, so a larger passivant may have less room than one that was there as the insulator grew.", "HSE06": -2.11, "HISS": -2.28, "r²SCAN": -2.16}], "agreement": {"margin": 0.05, "all methods": {"on_each_member's_sign": {"agree": 2, "disagree": 0}, "on_each_pair's_order": {"agree": 0, "disagree": 0, "too_close_to_tell": 1}}, "HISS against HSE06": {"on_each_member's_sign": {"agree": 2, "disagree": 0}, "on_each_pair's_order": {"agree": 0, "disagree": 0, "too_close_to_tell": 1}, "mean_difference": -0.17, "mean_absolute_difference_as_percent_of_the_mean_size": 8.1, "mean_absolute_difference_in_changes_between_members_as_percent_of_their_mean_size": null}, "r²SCAN against HSE06": {"on_each_member's_sign": {"agree": 2, "disagree": 0}, "on_each_pair's_order": {"agree": 0, "disagree": 0, "too_close_to_tell": 1}, "mean_difference": -0.045, "mean_absolute_difference_as_percent_of_the_mean_size": 2.1, "mean_absolute_difference_in_changes_between_members_as_percent_of_their_mean_size": null}}}]}